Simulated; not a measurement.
{"formula": "Ti3Ir", "space_group": "Fm-3m", "property": "a calculation that gave no result", "of": {"calculation": "magnetocrystalline anisotropy", "settings": {"functional": "r2SCAN", "self-consistent": false}}, "method": {"name": "magnetocrystalline anisotropy, for the crystal as relaxed in r²SCAN", "program": "dft"}, "notes": ["The remaining notes are on the crystal's structure and ground state.", "r²SCAN can give a metal moments that are too large, or that the real one lacks, and can choose the wrong order."], "caution": "The crystal's structure or ground state is in some doubt; see the notes after the results.", "structure": {"cell": {"a": 6.3}, "sites": [["Ti", "4a", 0, 0, 0], ["Ti", "8c", 0.25, 0.25, 0.25], ["Ir", "4b", 0.5, 0.5, 0.5]], "relaxed_in": "r²SCAN", "starting_structure": "a calculated one from the Open Quantum Materials Database"}, "ground_state": {"method": "r²SCAN", "program": "dft", "energy_above_hull_meV_per_atom": 0, "magnetic_order": "antiferromagnetic"}, "notes_on_the_results": {"notes": ["The anisotropy is not settled, since the spins' response to spin–orbit coupling could not be solved.", "The remaining notes are on the crystal's structure and ground state.", "In its magnetic order, a distortion strains the crystal by up to 0.6%, which is averaged out in the structure that is given."]}, "run_times": {"this_calculation": ["r²SCAN single point with force-theorem magnetic anisotropy, stopped by an error (8 atoms, 392 k-points, spin-polarised): 17 s on 16 vCPUs (AMD EPYC)."]}}